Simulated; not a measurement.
{"formula": "Co5PdSe8", "space_group": "F-43m", "property": "relaxed structure and formation energy", "method": {"name": "r²SCAN", "program": "dft", "known_error": "On magnetic metals in our tests, it missed measured formation enthalpies by 0.08 eV per atom and volumes by 2% on average. Its competing phases and elements may have used any of our builds. Put on one zero, their energies agreed within 0.13 meV per atom in nine of ten, but about one magnetic run in fifty ended in another state."}, "notes": ["A learned potential took the relaxation's first steps, and DFT finished it. No distortion of lower symmetry was looked for, except any that an order of spins or orbitals brings, so the crystal may be unstable against one.", "The hull is built from a list of measured and predicted phases of these elements, in the same method. Most of those were relaxed by a learned potential and then loosely by DFT, which in a few left the potential's cell as it was.", "In our tests the cohesive energies of 22 transition metals missed by 0.4 eV per atom on average, and a compound carries its elements' errors in proportion.", "The states at the Fermi level are averaged over about 0.1 eV.", "A label such as Co1 counts that element's sites, in the structure's order.", "Our list of phases has no other structure of this formula, so none was compared.", "Without a U, r²SCAN can turn an insulating sulfide or selenide with moments into a metal, as r²SCAN did GaV₄S₈ in our tests, though most such metals had no gap in HSE06 either.", "r²SCAN can give a metal moments that are too large, or that the real one lacks, and can choose the wrong order."], "values": {"formation_energy_eV_per_atom": -0.333, "energy_above_hull_meV_per_atom": 13, "cohesive_energy_eV_per_atom": 3.76, "band_gap_eV": 0.0, "states_at_fermi_level_per_eV_per_atom": 0.39, "unenhanced_sommerfeld_coefficient_mJ_per_K2_per_mol_of_atoms": 0.92, "density_g_per_cm3": 6.84, "volume_Å3_per_atom": 17.91, "magnetic_order": "ferromagnetic", "kind_of_order_is_decided_in_this_method": true, "net_moment_μB_per_formula_unit": 1.17, "dimensions_of_bonding": 3, "is_polar": false, "nearest_neighbours_Å": {"Co–Se": 2.36, "Pd–Se": 2.43}, "neighbours": {"Co1": "4 Se at 2.36 Å [CoSe₄ tetrahedron]", "Co2": "6 Se (3 at 2.36 and 3 at 2.40 Å) [CoSe₆ octahedron, angles 83 to 96°]", "Pd": "4 Se at 2.43 Å [PdSe₄ tetrahedron]", "Se1": "3 Co at 2.36 Å and 1 Pd at 2.43 Å", "Se2": "4 Co (1 at 2.36 and 3 at 2.40 Å)"}, "shortest_distances_of_other_pairs_Å": {"Co–Co": 3.53}, "lowest_mixture_of_other_formulas": [{"formula": "Co3Se4", "space_group": "Fd-3m", "share_of_atoms": 0.75, "formation_energy_eV_per_atom": -0.339, "structure_is_from": "the Materials Project"}, {"formula": "PdSe", "space_group": "P4_2/m", "share_of_atoms": 0.143, "formation_energy_eV_per_atom": -0.389, "structure_is_from": "the Materials Project"}, {"formula": "CoSe2", "space_group": "Pnnm", "share_of_atoms": 0.107, "formation_energy_eV_per_atom": -0.335, "structure_is_from": "the Materials Project"}], "energy_above_that_mixture_meV_per_atom": 13}, "structure": {"cell": {"a": 10.01}, "sites": [["Co", "4a", 0, 0, 0], ["Co", "16e", 0.6247, 0.6247, 0.6247], ["Pd", "4c", 0.25, 0.25, 0.25], ["Se", "16e", 0.39, 0.39, 0.39], ["Se", "16e", 0.8641, 0.8641, 0.8641]], "relaxed_in": "r²SCAN", "before_relaxation": {"source": "a calculated one from the Alexandria database", "space_group": "F-43m", "cell": {"a": 9.988}, "sites": [["Co", "4a", 0, 0, 0], ["Co", "16e", 0.626, 0.626, 0.626], ["Pd", "4c", 0.25, 0.25, 0.25], ["Se", "16e", 0.3902, 0.3902, 0.3902], ["Se", "16e", 0.8675, 0.8675, 0.8675]]}}, "notes_on_the_results": {"notes": ["Through its 4 Se, Co1 shares corners with 12 Co (Co–Se–Co 121°). Through its 6 Se, Co2 shares edges with 6 Co, and corners with 3 Co (Co–Se–Co 121°) and 3 Pd. Through its 4 Se, Pd shares corners with 12 Co.", "The formation energy is relative to ferromagnetic fcc Co (lower in r²SCAN than its usual form), fcc Pd (ferromagnetic in r²SCAN, unlike the real metal; the moments lower that metal by about 10 meV per Pd atom) and trigonal Se.", "The relaxed crystal is itself among the listed phases, one from Alexandria."]}, "run_times": {"relaxation_and_ground_state": ["The learned potential PET-OMat, first guess at the structure, which DFT may not use (14 atoms): 9 s on 4 vCPUs (AMD EPYC).", "r²SCAN single point, 17 runs (14 atoms): from 13 s (4×4×4 k-mesh, spin-polarised, light settings) to 52 s (7×7×7 k-mesh, spin-polarised) on 4 vCPUs (AMD EPYC), summing to 8.6 min.", "r²SCAN single point, 14 runs (spin-polarised): from 16 s (14 atoms, 6×6×6 k-mesh, light settings) to 93 s (56 atoms, 64 k-points, light settings) on 16 vCPUs (AMD EPYC), summing to 11 min.", "r²SCAN relaxation (14 atoms, 6×6×6 k-mesh, spin-polarised, 5 steps): 21 s on 16 vCPUs (AMD EPYC).", "r²SCAN single point with band energies, 2 runs (14 atoms, 432 k-points, spin-polarised): 21 s (bands at 8 k-points) and 26 s (bands at 45 k-points) on 16 vCPUs (AMD EPYC).", "Together these used 3.9 vCPU-hours."]}}